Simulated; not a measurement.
{"material": "YSb on InP(110)", "family": "semiconductors under one contact", "design": {"semiconductor": "InP", "face": "(110)", "contact": "YSb"}, "name": "YSb on InP(110)", "semiconductor": "InP", "semiconductor_face": "(110)", "contact": "YSb", "contact_structure": "rock salt", "contact_space_group": "Fm-3m", "spin": "none, so any magnetic order is left out", "terminating_element": null, "segregated_element": null, "method": "Periodic cells of alternating semiconductor and contact, each with two interfaces and its own orientation of the contact, which takes the strain. The learned potential PET-MAD chose each cell's endings and arrangement. Our DFT code then relaxed all but the semiconductor's middle in r²SCAN (PAW, 480 eV). A barrier joins r²SCAN's Fermi level to the bulk's HSE06 band edges through the electrostatic potential in that middle, with spin–orbit coupling in the valence edge. It and the interface energy are means of the cell's two interfaces. The interface energy is against the bulk semiconductor and the strained contact, whose strain energy is the learned potential's, at the chemical potentials given, which are in the middle of any range that is left free, and against the pure element for any added atoms. That with no reservoir has each cell at the potentials that favour it least, of those that the two crystals allow. A relaxation has settled once its forces are under 0.12 eV/Å and the next step promises under 0.03 eV, or once they are under 0.35 eV/Å and two steps have gained under 0.03 eV.", "check_against_measurements": {"summary": "The calculated electron barriers were compared with 84 published values, for cleanly laid metals and a few silicides on 16 semiconductors, and their difference between two semiconductors under one contact was 0.42 eV off (root mean square), or 0.38 eV without two partly finished cases. Diamond, SiC, GaN and ZnO were then set aside, as their barriers had been 0.6 to 1.2 eV off in separate checks of changing the contact, and on the other eleven it was 0.30 eV off, against 0.58 eV for predicting none, with barriers that were 0.16 eV too low on average, and nearly 0.4 eV on ZnS, ZnTe and CdTe. The difference between two contacts on one III–V crystal was worse than predicting none, and so was that between two nitrides or other such compounds on Si or Ge. On Ge, counting a later comparison, six of the seven contacts that were calculated under 0.35 eV measure 0.49 to 0.60. The ordered alloys, InAs, GaSb, AlSb, AlP, BP, BAs, BeTe, CdSe, the polar faces of CdS, compound contacts on any of these but Si and Ge, hole barriers, interface energies and the effect of changing the face are unchecked.", "properties": {"electron barrier": {"bar": "missed, with an error in a change of 0.42 eV, against a bar of 0.40 and 1.50 for predicting no change, once two partly finished cases are counted", "least_change_taken_as_resolved": "0.45 eV"}}, "failed": {"a barrier's change between two contacts on one III–V crystal": "an error in a change of 0.22 eV, against a bar of 0.40 and 0.17 for predicting no change", "a barrier's change between two nitrides or other such compounds on Si or Ge": "an error in a change of 0.36 eV, against a bar of 0.40 and 0.26 for predicting no change"}}, "notes": ["every interface is clean and at 0 K; the search lets the outer 3 to 4 Å of each crystal mix, which for a reactive metal can take up most or all of the contact, as that may be only 11 Å thick", "the search is short and can miss the lowest arrangement, and the barriers have no image lowering or band bending", "the k-mesh is shifted to leave out the zone's centre, so states at a band's very edge aren't sampled; a negative barrier means that the Fermi level lies in the band, and its size is rough", "VASP supplied the band edges' small steps from the k-mesh to the true extrema, and the spin–orbit shift"], "caution": "Some of these results are doubtful; see the notes after them.", "electron_barrier_eV": -0.05, "hole_barrier_eV": 1.39, "hse06_band_gap_eV": 1.34, "interface_energy_J_per_m2": -0.41, "interface_energy_with_no_reservoir_J_per_m2": 0.82, "values_are": "means over the cells", "cells_without_a_result": 0, "barrier_standard_error_eV": 0.14, "barrier_standard_error_is": "from the 0.14 eV by which such a contact's cells usually scatter", "chemical_potentials_against_the_elements_eV": {"In": -0.38, "P": -0.38, "Y": -1.42, "Sb": -1.42}, "cells": [{"contact_face": "(110)", "contact_strains_percent": [-4.9, -4.9], "area_angstrom2": 49.3, "formula": "In20P25Sb8Y12", "electron_barrier_eV": -0.05, "hole_barrier_eV": 1.39, "interface_energy_J_per_m2": -0.41, "k_mesh": [4, 4, 1], "largest_force_eV_per_angstrom": 0.031, "relaxation_settled": true, "thickest_mixed_layer_angstrom": 0.2, "contact_atoms": 20, "contact_atoms_over_3.6_angstrom_from_the_semiconductors": 12, "structure_from_the_learned_potential": {"lattice_angstrom": [[4.174, 5.904, 0.0], [-4.174, 5.904, 0.0], [-4.113, -0.057, 34.345]], "species": ["Sb", "Sb", "Y", "Y", "P", "P", "Y", "Y", "P", "P", "In", "In", "In", "In", "P", "P", "In", "In", "P", "P", "In", "In", "P", "P", "In", "In", "P", "P", "In", "In", "P", "P", "In", "In", "P", "P", "In", "In", "P", "P", "P", "P", "In", "In", "In", "In", "P", "P", "P", "Y", "Y", "P", "P", "Y", "Sb", "Y", "Sb", "Y", "Y", "Sb", "Sb", "Y", "Y", "Sb", "Sb"], "cartesian_positions_angstrom": [[0.017, 10.957, -13.755], [0.004, 5.054, -13.755], [0.02, 8.012, -13.56], [0.007, 2.108, -13.56], [2.101, 7.933, -11.729], [-2.073, 7.938, -11.736], [-2.077, 5.134, -11.535], [2.097, 5.127, -11.542], [0.009, 4.516, -9.521], [0.008, 10.42, -9.521], [-2.08, 8.74, -9.321], [2.094, 8.742, -9.317], [0.004, 5.839, -7.345], [0.004, 11.742, -7.346], [-2.082, 7.32, -7.272], [2.093, 7.32, -7.271], [-2.087, 8.855, -5.218], [-2.087, 2.952, -5.218], [0.0, 10.331, -5.218], [0.0, 4.428, -5.218], [-4.174, 5.904, -3.131], [0.0, 5.904, -3.131], [-2.087, 7.38, -3.131], [2.087, 7.38, -3.131], [-2.087, 8.855, -1.044], [-2.087, 2.952, -1.044], [0.0, 10.331, -1.044], [0.0, 4.428, -1.044], [-4.174, 5.904, 1.044], [0.0, 5.904, 1.044], [-2.087, 7.38, 1.044], [2.087, 7.38, 1.044], [-2.087, 8.855, 3.131], [-2.087, 2.952, 3.131], [0.0, 10.331, 3.131], [0.0, 4.428, 3.131], [-4.174, 5.904, 5.218], [0.0, 5.904, 5.218], [-2.087, 7.38, 5.218], [2.087, 7.38, 5.218], [-0.048, 10.258, 7.266], [0.036, 4.366, 7.274], [2.083, 8.853, 7.317], [-2.096, 8.741, 7.368], [0.063, 5.905, 9.23], [3.989, 5.865, 9.245], [-2.132, 7.277, 9.471], [2.07, 7.64, 9.556], [2.23, 4.284, 10.949], [-0.088, 8.091, 11.622], [0.206, 2.154, 11.63], [0.2, 5.043, 11.713], [0.012, 10.994, 11.802], [-2.016, 4.972, 13.768], [2.149, 7.954, 13.788], [2.172, 5.004, 13.854], [-2.019, 7.91, 13.949], [0.101, 7.95, 16.156], [0.042, 2.047, 16.156], [0.102, 10.904, 16.076], [0.048, 5.0, 16.07], [-2.011, 4.997, 18.362], [2.162, 4.992, 18.336], [-2.016, 7.948, 18.402], [2.158, 7.946, 18.428]]}, "structure_relaxed_in_r2scan": {"lattice_angstrom": [[4.174, 5.904, 0.0], [-4.174, 5.904, 0.0], [-4.126, -0.049, 34.331]], "species": ["Sb", "Sb", "Y", "Y", "P", "P", "Y", "Y", "P", "P", "In", "In", "In", "In", "P", "P", "In", "In", "P", "P", "In", "In", "P", "P", "In", "In", "P", "P", "In", "In", "P", "P", "In", "In", "P", "P", "In", "In", "P", "P", "P", "P", "In", "In", "In", "In", "P", "P", "P", "Y", "Y", "P", "P", "Y", "Sb", "Y", "Sb", "Y", "Y", "Sb", "Sb", "Y", "Y", "Sb", "Sb"], "cartesian_positions_angstrom": [[0.012, 10.963, -13.753], [0.003, 5.059, -13.753], [0.014, 8.02, -13.583], [0.0, 2.116, -13.583], [2.095, 7.934, -11.721], [-2.08, 7.94, -11.728], [-2.08, 5.145, -11.551], [2.095, 5.137, -11.558], [0.006, 4.494, -9.51], [0.005, 10.398, -9.51], [-2.082, 8.73, -9.33], [2.093, 8.733, -9.327], [0.004, 5.837, -7.36], [0.003, 11.74, -7.36], [-2.084, 7.324, -7.256], [2.091, 7.324, -7.256], [-2.087, 8.855, -5.218], [-2.087, 2.952, -5.218], [0.0, 10.331, -5.218], [0.0, 4.428, -5.218], [-4.174, 5.904, -3.131], [0.0, 5.904, -3.131], [-2.087, 7.38, -3.131], [2.087, 7.38, -3.131], [-2.087, 8.855, -1.044], [-2.087, 2.952, -1.044], [0.0, 10.331, -1.044], [0.0, 4.428, -1.044], [-4.174, 5.904, 1.044], [0.0, 5.904, 1.044], [-2.087, 7.38, 1.044], [2.087, 7.38, 1.044], [-2.087, 8.855, 3.131], [-2.087, 2.952, 3.131], [0.0, 10.331, 3.131], [0.0, 4.428, 3.131], [-4.174, 5.904, 5.218], [0.0, 5.904, 5.218], [-2.087, 7.38, 5.218], [2.087, 7.38, 5.218], [-0.026, 10.264, 7.252], [0.046, 4.362, 7.252], [2.098, 8.835, 7.353], [-2.077, 8.742, 7.388], [0.11, 5.863, 9.257], [4.091, 5.855, 9.263], [-2.07, 7.278, 9.46], [2.108, 7.578, 9.554], [2.141, 4.379, 11.031], [-0.098, 8.123, 11.608], [0.191, 2.21, 11.612], [0.035, 5.066, 11.757], [0.073, 10.978, 11.77], [-2.035, 5.006, 13.804], [2.137, 7.972, 13.766], [2.141, 5.027, 13.811], [-2.036, 7.943, 13.932], [0.084, 7.96, 16.134], [0.024, 2.056, 16.134], [0.063, 10.909, 16.07], [0.046, 5.006, 16.07], [-2.032, 5.009, 18.328], [2.143, 5.003, 18.314], [-2.032, 7.956, 18.381], [2.142, 7.955, 18.406]]}}], "notes_on_the_results": {"notes": ["in cell 1 the two interfaces together are rich in the semiconductor's anions, as the search could choose among a face's endings and add atoms; a real contact with fewer to draw on could have another barrier", "at electron barriers under 0.09 eV the Fermi level is inside r²SCAN's own conduction band, whose electrons may hold the barrier up", "a negative interface energy may mean that the two crystals gain by reacting, or may come from where a free chemical potential was put in its range. The barrier is that of the arrangements found, and another search could give a different one", "the search could add or remove atoms at the chemical potentials given, as if from a reservoir, and the interface energy includes what that gained; had the two crystals been their only source, with pure elements left over, the same cells would give 0.82 J/m², or less if those elements reacted in turn"]}, "run_times": ["structure search with the learned potential PET-MAD, 3 runs (65 to 113 atoms): 363 to 708 s each on 16 vCPUs (AMD EPYC).", "r²SCAN relaxation in our DFT code (65 atoms): 69 s on 16 vCPUs (AMD EPYC).", "r²SCAN single point in our DFT code (65 atoms): 146 s on 16 vCPUs (AMD EPYC)."]}